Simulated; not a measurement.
{"formula": "MoSbOF9", "space_group": "P2_1/c", "property": "point defect", "of": {"defect": "F vacancy", "site": ["F", "4e", 0.1662, 0.1502, 0.6461]}, "method": {"name": "r²SCAN+rVV10 supercell at one k-point, searched from several starting structures in PBEsol, corrected for its size, and set against HSE06's band edges", "program": "VASP 6.6.1, with our DFT code for the band edges and the permittivity, and pydefect 0.10.1 for the correction", "known_error": "Seven anion vacancies' levels were 0.6 eV from measured ones on average; formation energies were 0.5 eV off for Schottky and Frenkel pairs, nearly all in halides, and a like calculation of neutral oxygen vacancies was 0.8 eV off."}, "notes": ["Only the nearest neighbours are listed, so longer bonds may be left out.", "The remaining notes are on the crystal's structure and ground state.", "In a wide-gap oxide of Ti, V, Nb, Ta, Mo or W, the gap in r²SCAN+rVV10 is typically 0 to 15% below the measured edge of absorption, by our tests."], "caution": "Some of these results are doubtful; see the notes after them.", "values": {"stable_charges": null, "transition_levels": null, "formation_energy_with_fermi_level_at_valence_band_top_eV": null, "formation_energy_with_fermi_level_in_mid_gap_eV": null}, "structure": {"cell": {"a": 7.143, "b": 10.259, "c": 11.451, "beta": 126.07}, "sites": [["Mo", "4e", 0.0021, 0.1828, 0.1536], ["Sb", "4e", 0.4014, 0.0181, 0.6844], ["O", "4e", 0.2589, 0.7467, 0.4417], ["F", "4e", 0.0498, 0.5199, 0.3125], ["F", "4e", 0.0346, 0.1377, 0.0123], ["F", "4e", 0.1308, 0.2531, 0.3311], ["F", "4e", 0.1662, 0.1502, 0.6461], ["F", "4e", 0.1869, 0.6109, 0.145], ["F", "4e", 0.2806, 0.0227, 0.489], ["F", "4e", 0.3763, 0.1128, 0.2815], ["F", "4e", 0.3963, 0.6541, 0.7766], ["F", "4e", 0.4835, 0.5154, 0.6207]], "relaxed_in": "r²SCAN+rVV10", "starting_structure": "a measured one from the Crystallography Open Database"}, "ground_state": {"method": "r²SCAN+rVV10", "program": "our DFT code", "energy_above_hull_meV_per_atom": 0, "magnetic_order": "none"}, "notes_on_the_results": {"notes": ["Charges from +1 to −1 were calculated, in a supercell of 96 atoms whose images lie 11.5 Å apart. There, at one mean-value k-point, away from Γ, VASP relaxed ten defect structures with PBEsol, and then, with r²SCAN+rVV10, the best at each charge that the defect held. A relaxation stops, often at its first step in the second functional, once it is predicted to gain under 4 meV more in the first or 8 meV in the second, and that gain is counted. One that runs out of steps may have up to 50 meV left. The size correction (after Kumagai and Oba) uses a static permittivity of 3.5 to 5.7 by axis. Of three sites it is on the one that is lowest at a charge of +1, by 0.04 and 0.07 eV in PBEsol. Its other charges were started only there, and on another site its levels may differ. Of the nine sites that F has, only three were calculated.", "The band edges are HSE06's, by our DFT code, 5.7 eV apart. Aligned by the mean electrostatic potential, HSE06's valence-band top lies 1.09 eV below r²SCAN+rVV10's, and its conduction-band bottom 0.44 eV above r²SCAN+rVV10's, whose gap is 4.15 eV with the supercell's settings. These values leave out spin–orbit coupling, which hardly changes the ground state's gap. Unless it is said below, a deep level stays put while those edges move, so its depth changes by that edge's shift.", "The defect's levels aren't settled, since at a charge of 0 and −1 a run didn't finish or didn't settle.", "The study goes on without counting those runs of the defect, so none of the numbers below is settled. As the Fermi level rises through the gap, the defect's charge goes from +1 to 0. (+1/0) lies 2.46 eV above the valence-band top and 3.21 eV below the conduction-band bottom: its electron traps itself on a single Mo (one with 5 F and 1 O neighbours). That comes from the closed shell's own orbital, counted from the band edge, which avoids the self-interaction that spreads such a carrier. This level moves with that edge, so HSE06's shift is no part of its depth. A missing state could only deepen the donor level.", "At a charge of +1, one F atom nearby moves 1.4 Å, to lie between two empty sites, and then has 1 Sb at 1.86 Å. At a charge of 0 the defect has the trapped electron. 76% of its orbital is on one Mo, with 19% in all on two F nearby. The Mo's bond to O, of 1.63 Å, hardly changes, and its 5 bonds to F, of 1.80 to 2.35 Å, change by between −0.15 and +0.88 Å. A bond forms between one F and one Sb, which close from 4.04 to 1.98 Å.", "Formation energy, not settled: 0.35 eV with the Fermi level in mid-gap (−2.11 eV at the valence-band top and 0.35 eV at the conduction-band bottom), under the conditions of growth that favour the defect most, with a chemical potential, counted from the element at 0 K, of −2.21 eV for F, in equilibrium with solid MoOF₄ from the Materials Project and solid SbF₄ from the Materials Project. Under the conditions that favour it least, it costs 0.14 eV more. Where the energy is below zero, the defect would form until it had moved the Fermi level.", "At a charge of 0 the defect can capture a hole from the valence-band top, which frees 2.46 eV. Its luminescence isn't settled, since its levels aren't, so these numbers are only for information. The atoms then rearrange, by 15.8 amu^½ Å in mass-weighted distance, and give 1.40 eV to phonons, so the emission peaks at 1.06 eV. Of that relaxation, 0.44 eV is the correction for the cell's size, mostly for the ions' polarisation beyond it. The motion and its forces are only those within the cell. An atom moves by 1.5 Å or more, so that distance is too long if a like site lies nearer. By the forces that set off that motion, the phonons' mean energy is 52 meV, and so the Huang–Rhys factor is 27. That makes the band 0.64 eV wide at half its height in the cold, and 0.73 eV at 300 K. The two states' parabolas cross 0.20 eV up, which is the classical barrier to capture without light. Any error in HSE06's gap passes into these energies.", "At a charge of 0 and −1 at least one starting structure didn't settle, or rearranged the whole cell, and is left out.", "The remaining notes are on the crystal's structure and ground state.", "Its volume ends 9% smaller than in the measured structure from which it began. The calculation leaves out thermal and zero-point expansion."]}, "run_times": {"this_property": ["Our DFT code, r²SCAN single point, 2 runs (48 atoms): 12 s (16 k-points) and 27 s (72 k-points) on 16 vCPUs (AMD EPYC).", "Our DFT code, r²SCAN single point with band energies, 2 runs (48 atoms, 16 k-points): 19 s (bands at 10 k-points) and 31 s (bands at 51 k-points) on 16 vCPUs (AMD EPYC).", "Our DFT code, HSE06 single point with band energies (48 atoms, 12 k-points, bands at 1 k-point): 3.2 min on 32 vCPUs (AMD EPYC).", "Our DFT code, r²SCAN single point with band energies (48 atoms, 36 k-points, bands at 4 k-points): 18 s on 16 vCPUs (AMD EPYC).", "Our DFT code, r²SCAN DFPT Γ-point phonons, permittivity and Born charges with their ground state (48 atoms, 16 k-points, further k-points of its own for the field's response): 3.8 min on 16 vCPUs (AMD EPYC).", "pydefect, finite-size charge corrections, 11 runs: 2 to 3 s each on 4 vCPUs (AMD EPYC), summing to 26 s.", "Its runs, timed or not, include those on the perfect crystal, and any on an element, but not those behind its hull of competing phases."]}}